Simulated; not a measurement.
{"property": "core-level binding energies and their shifts (XPS)", "surface": "AlN(0001), with three F for every four top Al atoms", "species": "SiCl4 (silicon tetrachloride), adsorbed whole. Its Si is bonded to 1 F of the surface; 3 of its Cl are each bonded to 1 Al of the surface. Within the slab 6 Al–F bonds opened and 2 Al–F bonds formed.", "structure_from": "r²SCAN+rVV10 in our DFT code relaxed it, after a search with a learned potential. It's the lowest structure found in which the adsorbate stays whole, but the search also met a lower product of a reaction. In that functional it lies at -1.48 eV from the clean slab and the free adsorbate.", "series": ["Core levels after adsorption of the chlorosilanes on AlN(0001), with three F for every four top Al atoms, changing the number of Cl", "Core levels after adsorption of the compounds MCl4 on AlN(0001), with three F for every four top Al atoms, changing the central atom M", "Core levels after adsorption of SiCl4 on F-ended (0001) faces of semiconductors, changing the compound", "Core levels after adsorption of SiCl4 on AlN(0001), changing how the surface is ended"], "slab": "The slab was cut from the bulk crystal, with 4 bilayers, and H on three in four of the back's N atoms, which fills its bands. The lowest 2 bilayers and those H are held. The top's arrangement is the lowest in DFT of several that annealing with the learned potential PET-MAD-S proposed. Here its cell has 48 N, 48 Al, 9 H, 9 F, Si and 4 Cl in all, on 1.00 nm², which makes 1.00 of the added species per nm². The slab is undoped, so the field of the crystal's spontaneous polarisation isn't screened by carriers. Its lowest empty level lies at its back, which narrows its gap and can take an adsorbate's electron. In the pattern that was calculated for this cell, two F in three lean into uneven bridges.", "definition": "A binding energy is the energy that takes one electron out of that atom's core shell, with the other electrons relaxed and the nuclei held, as in the main line of an X-ray photoelectron spectrum (XPS). It counts from the clean face's vacuum level, with the substrate's own lines held where they are on the clean face, as spectra are aligned in practice. A measured spectrum counts from the sample's Fermi level, and so lies several eV lower, so it's the distances between the lines here, the substrate's included, that compare with one. A shift is this line less the other, so that a positive one is a higher binding energy. Its initial-state part is the change in the depth of the shell's Kohn–Sham level without a hole, and its final-state part is the rest, which is negative where the hole is better screened. Satellites, multiplets and vibrations are left out.", "method": "Plane-wave PAW DFT in VASP 6.6.1, in r²SCAN, HSE06 and PBEsol, all on that one structure, with a cutoff of 450 eV, real-space projectors, Gaussian smearing of 0.05 eV, the Γ point, and the Coulomb kernel cut off across the vacuum. The PAW files are N_GW, Al_GW, H, F, Si_GW and Cl_GW. Each energy is the difference of two self-consistent total energies, with and without the hole (ΔSCF). The hole is spherical and has no spin, and the rest of the core is frozen. The runs have no spin. The electron leaves the slab. Our own classical correction turns the thin slab, with a hole in every cell, into a thick solid with one hole. It treats the hole as a charge in a layered dielectric (after Komsa and Pasquarello, Phys. Rev. Lett. 110, 095505, 2013), whose permittivity is the slab's own answer to a field in r²SCAN. With a hole the bands' fillings are held, with few or no empty bands, so VASP's warnings of too few bands and of their order are expected. The energy is minimised until a step gains under 3 meV, or for at most 16 steps (twice, if those still gain over 30), in PBEsol from the ground state's orbitals, and then in each other functional from the last one's. That aims at the state which grows out of the ground state, though where the hole pulls an empty level down, electrons can drift into it. Charges are Bader's, from critic2, and count the hole's own. They're only a rough guide to a shift, since a hole makes its atom's basin swell, and the border between two atoms of one element moves easily. So a species' gain of Bader electrons overstates what the hole draws from the slab, most of all where its atom is bonded to the surface. A bond here is a distance within about 0.4 Å of the sum of two covalent radii.", "scale": "The calculation gives only differences, so each functional is made to match one measured line of each element, which no shift depends on: Si 2p3/2 at 107.1 eV in SiH4 gas (our estimate from the 107.3 eV that Ozaki et al., 2016 give for Si 2p, which we take for the doublet's centre); Cl 2p3/2 at 207.39 eV in HCl gas (as given by Beach, 1985); Al 2p3/2 at 72.7 eV from the Fermi level in aluminium (as given by Preobrajenski et al., 2021), with HSE06 made to match r²SCAN on AlCl3 gas instead; F 1s at 694.31 eV in HF gas (as given by Beach, 1985); N 1s at 405.52 eV in NH3 gas (as given by Jana and Herbert, 2023). ", "known_errors": "Our lab check was on OH, water and small molecules on oxides, half of them on TiO₂. r²SCAN missed 14 measured shifts between two lines of one element in one sample by 0.30 eV on average, or 11% of their mean size (HSE06 by 0.31 eV and PBEsol by 0.29 eV), and by 1.1 at most, and had the right sign in 14 of the 14 of 0.2 eV or more. It missed 4 distances between lines of unlike elements by 0.34 eV on average, or 0.16% (HSE06 by 0.26 eV and PBEsol by 0.53 eV), and by 0.5 at most. That met our own marks. It had no case like this one, with such a species on this sort of substrate, so these values' errors may be larger. The scale of Al is set in a metallic crystal, and carries over to other materials less well. On such scales r²SCAN's binding energies of gases were off from measurements by -0.1 to +0.1 eV for Sn, -1.2 to -0.3 eV for Ti, -1.1 to -0.3 eV for Cr, +0.3 to +0.4 eV for Fe and +0.2 to +0.9 eV for Co (at most 0.3%), and no other element was tested. A distance between such a line and another element's has that error too, and shifts between like compounds should be surer. On the molecules by which we chose the PAW files, r²SCAN's shifts differed on average from those of all-electron PySCF, whose whole core relaxes, by 0.18 eV for Si (7%; 6 molecules; 0.11 eV in the final-state part alone), 0.09 eV for Cl (3%; 7 molecules; 0.03 eV in the final-state part alone), 0.15 eV for Al (6%; 6 molecules; 0.09 eV in the final-state part alone), 0.03 eV for F (3%; 8 molecules; 0.01 eV in the final-state part alone) and 0.04 eV for N (1%; 8 molecules; 0.02 eV in the final-state part alone). In tests on a few insulators and semiconductors, a line moved by 0.03 eV on average and 0.16 at most with the holes twice as far apart, at the same coverage (21 holes, in PBEsol); by 0.03 eV on average and 0.10 at most with a thicker slab (9 holes, in PBEsol); by 0.01 eV on average and 0.08 at most with a finer k-mesh (15 holes, in PBEsol); by 0.03 eV on average and 0.13 at most with a cutoff of 600 eV and exact projectors (9 holes, in r²SCAN). Between our thin slabs of one compound, the distance of the substrate's own lines from each other varies by up to about 0.4 eV (0.7 in SrTiO₃). No shift of a surface species from a free molecule was checked against measurements, and such a one also has the error of the face's vacuum level. The lines are for this coverage, and include the field of the species in the other cells. In three PBEsol tests outside metals, a quarter of the coverage moved a line by 0.14 to 0.37 eV, or 14 to 27% of the species' change to the vacuum level. A line also depends on its structure: bonds 0.02 Å shorter moved one molecule's Hf 4f by 0.22 eV.", "substrate": {"about": "Its own lines are of a hole on one atom near the clean slab's middle, which is only 5 Å under its outermost atoms, moved by their initial-state shifts to the mean of that element's atoms there.", "doubt": "This polar slab has a field of its own, which tilted the inner levels by about 0.38 eV a bilayer in a PBEsol test of one ending. That lowers the top's lines against the substrate's own by roughly 0.55 eV, which isn't taken out, and can be most of a shift.", "binding_energy_eV": {"Al 2p3/2": {"r²SCAN": 80.04, "HSE06": 80.06, "PBEsol": 79.88}, "N 1s": {"r²SCAN": 403.33, "HSE06": 403.48, "PBEsol": 403.47}}, "standard_deviation_of_those_atoms'_levels_in_r²SCAN_eV": {"Al": 0.25, "N": 0.09}, "electronic_permittivity_in_the_slab's_middle_in_r²SCAN": 4.3, "change_of_the_vacuum_level_from_the_clean_face's_in_r²SCAN_eV": 0.25}, "lines": [{"line": "Si 2p3/2", "atom": "Si1", "which_is": "Si in SiCl4, bonded to 4 Cl, and to F of the surface", "atoms_like_it_with_itself": 1, "bond_lengths_ang": {"Cl": [1.98, 2.09, 2.29, 2.34], "surface F": [1.67]}, "height_over_the_clean_face's_outermost_heavy_atom_ang": 0.9, "binding_energy_eV": {"r²SCAN": 111.11, "HSE06": 111.29, "PBEsol": 110.79}, "shifts": [{"from": "free SiCl4's Si bonded to 4 Cl", "eV": {"r²SCAN": 0.91, "HSE06": 1.01, "PBEsol": 0.8}, "initial-state_part_in_r²SCAN_eV": 2.22, "final-state_part_in_r²SCAN_eV": -1.31}], "in_r²SCAN": {"bader_charge_without_and_with_the_hole_e": [2.91, 2.3], "species'_gain_of_bader_electrons_with_the_hole": 0.28, "correction_for_the_hole's_images_already_included_eV": 3.5}}, {"line": "Cl 2p3/2", "atom": "Cl2", "which_is": "Cl in SiCl4, bonded to Si, and to Al of the surface", "atoms_like_it_with_itself": 2, "bond_lengths_ang": {"Si": [2.34], "surface Al": [2.33]}, "height_over_the_clean_face's_outermost_heavy_atom_ang": 0.5, "binding_energy_eV": {"r²SCAN": 206.03, "HSE06": 206.06, "PBEsol": 206.01}, "shifts": [{"from": "free SiCl4's Cl bonded to Si", "eV": {"r²SCAN": -0.68, "HSE06": -0.66, "PBEsol": -0.69}, "initial-state_part_in_r²SCAN_eV": 0.88, "final-state_part_in_r²SCAN_eV": -1.56}], "in_r²SCAN": {"bader_charge_without_and_with_the_hole_e": [-0.71, -0.01], "species'_gain_of_bader_electrons_with_the_hole": 0.18, "range_of_the_like_atoms'_initial-state_shifts_from_this_one_eV": [0.0, 0.17], "correction_for_the_hole's_images_already_included_eV": 3.39}}, {"line": "Cl 2p3/2", "atom": "Cl3", "which_is": "Cl in SiCl4, bonded to Si, and to Al of the surface", "atoms_like_it_with_itself": 1, "bond_lengths_ang": {"Si": [2.09], "surface Al": [2.38]}, "height_over_the_clean_face's_outermost_heavy_atom_ang": 0.5, "binding_energy_eV": {"r²SCAN": 207.05, "HSE06": 207.1, "PBEsol": 206.98}, "shifts": [{"from": "free SiCl4's Cl bonded to Si", "eV": {"r²SCAN": 0.34, "HSE06": 0.38, "PBEsol": 0.28}, "initial-state_part_in_r²SCAN_eV": 1.93, "final-state_part_in_r²SCAN_eV": -1.59}], "in_r²SCAN": {"bader_charge_without_and_with_the_hole_e": [-0.71, -0.04], "species'_gain_of_bader_electrons_with_the_hole": 0.18, "correction_for_the_hole's_images_already_included_eV": 3.39}}, {"line": "Cl 2p3/2", "atom": "Cl4", "which_is": "Cl in SiCl4, bonded to Si", "atoms_like_it_with_itself": 1, "bond_lengths_ang": {"Si": [1.98]}, "height_over_the_clean_face's_outermost_heavy_atom_ang": 2.8, "binding_energy_eV": {"r²SCAN": 206.97, "HSE06": 207.0, "PBEsol": 206.94}, "shifts": [{"from": "free SiCl4's Cl bonded to Si", "eV": {"r²SCAN": 0.25, "HSE06": 0.28, "PBEsol": 0.25}, "initial-state_part_in_r²SCAN_eV": 1.28, "final-state_part_in_r²SCAN_eV": -1.03}], "in_r²SCAN": {"bader_charge_without_and_with_the_hole_e": [-0.66, 0.09], "species'_gain_of_bader_electrons_with_the_hole": 0.16, "correction_for_the_hole's_images_already_included_eV": 3.73}}, {"line": "Al 2p3/2", "atom": "Al5", "which_is": "surface Al bonded to 3 N, and to Cl of the species", "atoms_like_it_with_itself": 3, "bond_lengths_ang": {"N": [1.86, 1.86, 1.9], "species Cl": [2.35]}, "height_over_the_clean_face's_outermost_heavy_atom_ang": -1.7, "binding_energy_eV": {"r²SCAN": 80.55, "HSE06": 80.58, "PBEsol": 80.35}, "shifts": [{"from": "the substrate's own line", "eV": {"r²SCAN": 0.51, "HSE06": 0.52, "PBEsol": 0.47}, "initial-state_part_in_r²SCAN_eV": 0.43, "final-state_part_in_r²SCAN_eV": 0.08}], "in_r²SCAN": {"bader_charge_without_and_with_the_hole_e": [2.39, 2.61], "range_of_the_like_atoms'_initial-state_shifts_from_this_one_eV": [-0.08, 0.01], "correction_for_the_hole's_images_already_included_eV": 3.13}}, {"line": "F 1s", "atom": "F6", "which_is": "surface F bonded to Al, and to Si of the species", "atoms_like_it_with_itself": 1, "bond_lengths_ang": {"Al": [1.86], "species Si": [1.67]}, "height_over_the_clean_face's_outermost_heavy_atom_ang": -0.1, "binding_energy_eV": {"r²SCAN": 694.69, "HSE06": 694.62, "PBEsol": 694.49}, "in_r²SCAN": {"bader_charge_without_and_with_the_hole_e": [-0.89, -0.11], "correction_for_the_hole's_images_already_included_eV": 3.34}}, {"line": "Al 2p3/2", "atom": "Al7", "which_is": "surface Al bonded to F and 3 N", "atoms_like_it_with_itself": 2, "bond_lengths_ang": {"F": [1.65], "N": [1.89, 1.91, 1.91]}, "height_over_the_clean_face's_outermost_heavy_atom_ang": -1.7, "binding_energy_eV": {"r²SCAN": 79.56, "HSE06": 79.58, "PBEsol": 79.4}, "shifts": [{"from": "the substrate's own line", "eV": {"r²SCAN": -0.48, "HSE06": -0.48, "PBEsol": -0.48}, "initial-state_part_in_r²SCAN_eV": -0.89, "final-state_part_in_r²SCAN_eV": 0.41}], "in_r²SCAN": {"bader_charge_without_and_with_the_hole_e": [2.43, 2.79], "correction_for_the_hole's_images_already_included_eV": 3.11}}, {"line": "F 1s", "atom": "F8", "which_is": "surface F bonded to Al", "atoms_like_it_with_itself": 5, "bond_lengths_ang": {"Al": [1.65]}, "height_over_the_clean_face's_outermost_heavy_atom_ang": 0.0, "binding_energy_eV": {"r²SCAN": 690.0, "HSE06": 689.93, "PBEsol": 690.0}, "in_r²SCAN": {"bader_charge_without_and_with_the_hole_e": [-0.85, 0.0], "range_of_the_like_atoms'_initial-state_shifts_from_this_one_eV": [-0.03, 0.12], "correction_for_the_hole's_images_already_included_eV": 3.27}}], "agreement_of_the_functionals": {"shifts_whose_sign_they_agree_on": 6, "shifts_whose_sign_they_disagree_on": 0, "their_mean_span": "0.07 eV, or 13% of the shifts' mean size"}, "clean_face's_top_atoms'_binding_energies_in_r²SCAN_eV": ["F bonded to Al, 0.0 Å deep: 690.78", "Al bonded to 3 N and 2 F, 1.7 Å deep: 81.33", "F bonded to 2 Al, 0.5 Å deep: 692.13", "Al bonded to F and 3 N, 1.7 Å deep: 80.08", "Al bonded to F and 3 N, 1.8 Å deep: 80.69"], "structure": {"about": "In Å, with z along the outward normal. The atoms with lines are numbered, and the rest of the species and the slab's nearest atoms follow.", "cell_ang": [[10.752, 0.0, 0.0], [-5.376, 9.311, 0.0], [0.0, 0.0, 24.0]], "atoms": ["Si1 0.00 0.00 0.00", "Cl2 -1.18 -1.98 -0.38", "Cl3 -1.78 1.01 -0.44", "Cl4 0.39 -0.27 1.92", "Al5 1.18 2.36 -2.65", "F6 1.15 -0.70 -0.99", "Al7 3.88 0.80 -2.62", "F8 -1.59 -5.39 -0.95", "Cl 1.13 1.96 -0.34", "Al -1.51 -5.40 -2.60", "F 3.79 0.74 -0.98", "N 0.29 3.89 -3.24", "N 2.95 2.36 -3.24", "Al 1.21 -0.78 -2.85", "N 5.65 0.80 -3.27", "N 0.26 0.80 -3.22", "N 2.98 -0.74 -3.30", "Al -1.50 -2.28 -2.67", "Al -1.57 0.84 -2.81", "F -4.11 2.31 -0.99", "N -2.39 -3.82 -3.23", "F -1.46 3.85 -0.98", "N 0.28 -2.30 -3.28", "F -4.13 -3.93 -0.95", "N 0.27 -5.40 -3.26", "F 1.14 -3.76 -0.98", "F 6.65 -0.80 -0.97", "F 3.72 -2.23 -0.98", "Al 2.97 2.36 -5.12", "Al 0.28 3.91 -5.13", "Al 6.51 -0.76 -2.62", "Al 0.27 0.81 -5.16", "Al 5.65 0.80 -5.14"]}, "run_times": ["the ground state of a slab in VASP, in PBEsol and then r²SCAN and then HSE06, with its answer to a field (119 atoms): 899 s on 16 vCPUs (AMD EPYC).", "a core hole of a slab in VASP, in PBEsol and then r²SCAN and then HSE06, 8 runs (119 atoms): 451 to 747 s each on 16 vCPUs (AMD EPYC, Intel Xeon)."]}